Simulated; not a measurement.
{"material": "amorphous Ge₄₀As₂₆Se₃₄", "nominal_atomic_percent": {"As": 26.0, "Ge": 40.0, "Se": 34.0}, "how_its_cells_were_made": "A learned potential (a NEP) cooled 6 melts of about 100 atoms (starting temperature 1200 K) at 0.7 K/ps, under 0.3 GPa, and another, PET-MAD, annealed them. VASP, in r²SCAN+rVV10 without spin, then relaxed each glass's atoms and volume at 0 K. The melts were cooled under a load, which was chosen to bring six trial glasses near their measured densities. So fast a quench leaves more disorder than a real glass has, and the composition may really crystallise or unmix.", "cell": "Number 1 of 6. One cell's values scatter about the glass's.", "atoms_in_the_cell": {"As": 26, "Ge": 40, "Se": 34}, "structure": {"method": "A learned potential's quench, last relaxed in r²SCAN+rVV10 by our DFT code.", "cubic_cell_side_angstrom": 13.77, "positions_angstrom": {"As": [[5.76, 12.33, 5.65], [7.09, 1.24, 3.65], [5.29, 13.21, 1.07], [9.06, 9.92, 12.56], [3.64, 11.33, 8.7], [11.61, 6.45, 7.18], [6.9, 1.58, 6.1], [1.89, 9.74, 9.5], [10.02, 5.33, 8.71], [4.53, 1.91, 5.77], [2.56, 4.88, 5.67], [9.6, 3.11, 5.66], [6.22, 3.62, 9.93], [13.41, 4.87, 7.82], [9.1, 2.56, 3.19], [7.51, 4.0, 6.55], [3.62, 13.47, 5.09], [1.69, 5.79, 0.04], [6.08, 11.27, 3.37], [3.72, 11.74, 12.8], [7.65, 6.21, 13.55], [2.08, 3.87, 10.31], [4.96, 4.94, 8.31], [0.66, 9.94, 12.71], [1.31, 12.45, 2.23], [2.86, 9.57, 11.74]], "Ge": [[1.63, 12.43, 7.89], [9.48, 4.58, 0.5], [0.86, 7.16, 4.18], [0.04, 7.59, 13.16], [12.29, 10.01, 9.02], [4.46, 10.49, 6.62], [10.74, 0.51, 12.2], [0.31, 3.21, 12.03], [5.64, 7.76, 4.67], [13.25, 12.3, 4.15], [2.27, 13.29, 11.41], [6.24, 1.37, 0.02], [9.11, 10.87, 10.21], [8.08, 12.72, 3.59], [10.8, 6.16, 10.89], [3.21, 8.09, 3.68], [10.76, 5.2, 5.25], [10.28, 13.09, 10.0], [0.16, 12.56, 9.95], [0.29, 3.93, 5.64], [4.19, 2.83, 11.05], [6.48, 5.52, 11.5], [10.72, 0.63, 3.09], [11.62, 3.39, 8.7], [5.6, 8.89, 10.66], [3.19, 3.24, 7.5], [10.71, 1.52, 7.29], [5.94, 11.99, 11.72], [1.48, 10.11, 1.27], [11.92, 2.48, 11.0], [6.97, 5.56, 4.64], [3.47, 0.1, 2.58], [3.89, 3.52, 4.03], [0.67, 11.12, 6.02], [13.68, 13.76, 0.65], [9.01, 7.53, 11.94], [11.23, 13.45, 5.45], [3.31, 5.97, 9.88], [1.61, 1.15, 7.61], [13.54, 8.84, 2.61]], "Se": [[2.04, 7.5, 8.57], [4.8, 3.24, 13.32], [9.14, 6.37, 3.89], [8.44, 2.3, 0.54], [7.29, 9.2, 3.7], [7.37, 0.06, 12.06], [12.43, 1.7, 1.71], [10.11, 4.05, 11.87], [9.92, 9.24, 8.68], [5.76, 4.49, 2.84], [11.8, 12.39, 8.22], [12.42, 12.57, 12.82], [2.62, 2.34, 2.42], [2.11, 5.82, 2.41], [1.61, 1.27, 13.15], [4.11, 0.64, 10.19], [13.22, 9.25, 6.8], [9.22, 12.09, 5.58], [0.28, 1.55, 5.61], [6.66, 9.86, 12.89], [9.56, 12.78, 1.75], [13.12, 6.69, 10.98], [7.48, 7.3, 10.02], [0.24, 1.26, 9.58], [6.8, 11.16, 9.56], [4.41, 6.7, 11.91], [13.57, 4.36, 0.27], [2.75, 10.41, 4.92], [11.95, 10.43, 3.3], [5.49, 8.4, 6.99], [12.08, 7.73, 0.99], [8.9, 0.93, 8.83], [3.67, 9.2, 1.56], [12.63, 4.66, 3.84]]}}, "density": {"method": "The volume that VASP's r²SCAN+rVV10 gave after the learned potential's quench.", "known_error": "It was about 4% under the measured density in 32 chalcogenide glasses and films.", "g_per_cm3": 4.79}, "thermal_conductivity": {"method": "Calculated by the harmonic theory of Allen and Feldman, in r²SCAN+rVV10 without spin, by our plane-wave PAW DFT code. That relaxed the cell's atoms again at its volume, to 0.003 eV/Å, and found its force constants by perturbation theory, at 300 eV and Γ. They were interpolated to 4×4×4 wavevectors, with the long-ranged forces of the Born charges. A mode's diffusivity sums its couplings to the others by the heat flux, and we gave that sum's delta function a Gaussian's standard deviation of 0.45 meV, which is four spacings of the lower half of the modes. The modes have Bose–Einstein statistics, and the structure is frozen at every temperature. Anharmonicity, the long free paths of sound waves, any electrons' heat and a film's interfaces are left out.", "known_error": "It usually reads low, and it failed its check on changes. For about 35 chalcogenide glasses and films at room temperature, it gave a median of about 0.75 of the measured value, and 0.6 to 1.15 for eight in ten. Most bulk selenides read about 0.7, as did Ge₂Sb₂Te₅, the best-measured film, while one laboratory's films and two Te-rich glasses mostly read high. It followed the changes among bulk Ge–Ga–Se glasses, but among like tellurides it did worse than assuming none. Other temperatures are unchecked, and many such glasses soften or crystallise below 600 K.", "at_300_k_w_per_m_k": 0.209, "along_x_y_and_z_at_300_k_w_per_m_k": [0.21, 0.239, 0.178], "by_temperature_w_per_m_k": {"100 K": 0.183, "150 K": 0.198, "200 K": 0.204, "250 K": 0.207, "300 K": 0.209, "400 K": 0.211, "500 K": 0.212, "600 K": 0.212}}, "dielectric_response": {"method": "Perturbation theory in r²SCAN+rVV10 by our DFT code, on one shifted k-point, with the ions' part from the harmonic modes at Γ. One soft mode can dominate that part in a cell.", "known_error": "These weren't checked against measurements, and defect levels in a quenched cell's gap can inflate them. In 99 chalcogenide cells the electronic constant was a median 6% above that of a method in VASP, and the static one 9%. In this cell, the program warned that the k-points may be too few for this response.", "electronic_dielectric_constant": 13.8, "static_dielectric_constant": 21.4, "mean_born_charges_e": {"As": -0.41, "Ge": 1.85, "Se": -1.87}}, "run_times": ["r²SCAN+rVV10 relaxation, perturbation theory with a field and Allen–Feldman sums in our DFT code (100 atoms): 996 s on 16 vCPUs (AMD EPYC)."]}